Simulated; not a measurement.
{"formula": "YHSe", "space_group": "P-6m2", "property": "Seebeck coefficient against doping and temperature", "of": {"carriers": "holes"}, "method": {"name": "Boltzmann equation at a constant relaxation time, on HSE06's bands with spin–orbit coupling, as our own script fitted them to its levels and r²SCAN's", "program": "The DFT code and BoltzTraP2 26.3.1", "known_error": "In our only tests with gaps over 1 eV in r²SCAN, on three oxides and TiCoSb, whose gaps reach 2.2 eV, it fell short of all 14 measured coefficients, typically by a third."}, "notes": ["BoltzTraP2 interpolated the bands from 114 k-points that symmetry leaves distinct, and misses further points near the edges by about 1 meV.", "Each mass is that of one parabolic band with as many holes and the same conductivity or Seebeck coefficient.", "The values without an axis are for grains of all orientations side by side.", "While one sign of carrier conducts, the coefficient depends on how the relaxation time changes with energy, and not on its length. The second set of values has scattering in proportion to the density of states, which in doped crystals missed measurements by more, nearly always falling short, and sometimes had the wrong sign.", "The highest power factor is sought among the dopings of 10¹⁷ to 10²¹ per cm³ that give the coefficient the carriers' own sign, and leave the Fermi level within 0.5 eV of the gap.", "Doping only moves the Fermi level in the static crystal's bands, which is crude at 10²¹ per cm³. Phonon drag and polarons are left out, and whether the crystal can be so doped or so heated isn't calculated.", "The remaining notes are on the crystal's structure and ground state.", "The gap in r²SCAN is typically 20 to 30% too narrow, by our tests."], "caution": "Some of these results are doubtful; see the notes after them.", "structure": {"cell": {"a": 3.839, "c": 3.919}, "sites": [["Y", "1a", 0, 0, 0], ["H", "1c", "1/3", "2/3", 0], ["Se", "1f", "2/3", "1/3", 0.5]], "relaxed_in": "r²SCAN", "starting_structure": "a calculated one from the Materials Project"}, "values": {"net_doping_per_cm3": [1e+18, 1e+19, 1e+20, 1e+21], "seebeck_coefficient_microvolt_per_K": {"300 K": [339, 157, 45, null], "600 K": [431, 239, 88, null], "900 K": [489, 294, 127, null]}, "seebeck_coefficient_with_scattering_by_density_of_states_microvolt_per_K": {"300 K": [287, 114, 18, null], "600 K": [375, 185, 42, null], "900 K": [426, 232, 67, null]}, "seebeck_coefficient_by_axis_microvolt_per_K": {"a": {"300 K": [339, 157, 45, null], "600 K": [431, 239, 88, null], "900 K": [488, 293, 126, null]}, "c": {"300 K": [340, 158, 46, null], "600 K": [433, 241, 91, null], "900 K": [494, 300, 138, null]}}, "conductivity_over_relaxation_time_1e18_per_ohm_m_s": {"300 K": [0.11, 1.1, 9.2, null], "600 K": [0.11, 1.0, 8.8, null], "900 K": [0.097, 0.95, 8.4, null]}, "conductivity_over_relaxation_time_by_axis_1e18_per_ohm_m_s": {"a": {"300 K": [0.16, 1.5, 13, null], "600 K": [0.14, 1.4, 12, null], "900 K": [0.13, 1.3, 11, null]}, "c": {"300 K": [0.029, 0.28, 2.4, null], "600 K": [0.027, 0.27, 2.3, null], "900 K": [0.025, 0.25, 2.2, null]}}, "fermi_level_below_the_valence_band_top_eV": {"300 K": [-0.04, 0.04, 0.23, null], "600 K": [-0.13, 0.0, 0.22, null], "900 K": [-0.25, -0.06, 0.19, null]}, "conductivity_mass_in_electron_masses": {"300 K": [0.25, 0.25, 0.31, null], "600 K": [0.27, 0.27, 0.32, null], "900 K": [0.29, 0.3, 0.34, null]}, "seebeck_mass_in_electron_masses": {"300 K": [0.3, 0.3, 0.32, null], "600 K": [0.31, 0.31, 0.33, null], "900 K": [0.32, 0.32, 0.35, null]}, "highest_power_factor_over_relaxation_time_1e10_W_per_m_K2_s": {"300 K": 2.8, "600 K": 7.4, "900 K": 13}, "doping_at_that_power_factor_per_cm3": {"300 K": 1e+19, "600 K": 4e+19, "900 K": 9e+19}, "seebeck_coefficient_at_that_power_factor_microvolt_per_K": {"300 K": 136, "600 K": 136, "900 K": 134}, "gap_of_these_bands_eV": 2.3}, "ground_state": {"method": "r²SCAN", "program": "dft", "energy_above_hull_meV_per_atom": 0, "magnetic_order": "none"}, "notes_on_the_results": {"notes": ["The bands are r²SCAN's, corrected by a fit to HSE06's own levels at 63 k-points. Near the edges the fit misses a point that is left out of it by about 1 meV, on average.", "The bands have a gap of 2.30 eV, against a gap of 2.06 eV in r²SCAN with spin–orbit coupling.", "Within 0.3 eV of their top, the valence bands have maxima at A (one valley). Valleys with a barrier of under 15 meV between them count as one.", "A null Seebeck coefficient at one doping is where the Fermi level would lie over 0.5 eV beyond the gap, which wasn't calculated.", "The remaining notes are on the crystal's structure and ground state.", "An estimate puts this formula's other structure higher. It rests on a stored DFT result in the DFT code's r²SCAN+rVV10, shifted by a fit to the scale of the DFT code's r²SCAN. Only the shift depends on a structure that a learned potential relaxed."]}, "run_times": {"this_property": ["r²SCAN+SOC single point with band energies, 5 runs (3 atoms, 6×6×6 k-mesh): from 6 s (bands at 15 k-points) to 9 s (bands at 84 k-points) on 4 vCPUs, summing to 36 s.", "Gaussian-process model of a hybrid's correction to the bands, 3 runs: 1 to 2 s each on 4 vCPUs (AMD EPYC), summing to 4 s.", "HSE06+SOC single point with band energies, 2 runs (3 atoms, 5×5×5 k-mesh, light settings): 27 s (bands at 20 k-points) and 34 s (bands at 28 k-points) on 16 vCPUs (AMD EPYC).", "BoltzTraP2, band interpolation and Boltzmann transport (3 atoms, 10 bands, 114 irreducible k-points): 9 s on 4 vCPUs (AMD EPYC).", "BoltzTraP2, band interpolation and search for valleys (3 atoms, 10 bands, 114 irreducible k-points): 5 s on 4 vCPUs (AMD EPYC).", "Together these used 20 vCPU-minutes."]}}